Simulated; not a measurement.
{"material": "amorphous SiO₂/largely crystalline HfO₂ with an oxide layer of 75% Ta and 25% Mg", "family": "dipole layers between amorphous silica and largely crystalline hafnia", "design": {"dopant": "Mg", "codopant": "Ta", "share": 75}, "added_cations_1e14_per_cm2": {"Mg": 1.81, "Ta": 5.44}, "method": "Learned potentials made this structure. NEP89 quenched the two films, and PET-MAD relaxed them, and then, with every mass set to 25 u, melted the middle of the stack at 5000 K, held it at 3200 K for 4.5 ps, cooled it to 1400 K in 9 ps and then to 100 K, and relaxed it. r²SCAN at 500 eV (PAW, Γ point, dipole correction) then relaxed it for up to 12 steps, towards 0.12 eV/Å. Atoms tagged 0 stayed where the potentials put them, and those tagged 2 moved as one body. The undoped stacks' and crystalline oxides' values were calculated beforehand in the DFT code, with the same PAW files. A threshold shift is the vacuum step of a blank, which is the same stack with a layer of HfO₂, less this stack's.", "check_against_measurements": "This method missed its check: for six elements, differences between mean shifts were 0.32 V off, where 0.25 was allowed and predicting no change gives 0.44. That supports a large change's direction, and not its size. The other quantities are unchecked.", "limits": "There is no silicon channel, gate metal or fixed charge, and the layer was put at the interface by hand. The potentials have no explicit long-range electrostatics. PET-MAD's energies favour large dipoles more than r²SCAN's do, so it probably exaggerates differences between layers. The slab's free faces can set its gap. The melt's height is fixed by an assumed volume for each oxide, which the added thickness mostly repeats.", "note": "This is one small glass. Its step scatters from glass to glass by 0.6 to 1.2 V, depending on the layer, so only the mean of many is a prediction. A state's shares are as the DFT code divides it among the atoms, and another division would give other shares.", "zero_of_the_shifts": "The blank only adds HfO₂ to HfO₂, which should shift nothing, yet its vacuum step lies 0.26 ± 0.05 V from that of the stack with no layer, for an unknown cause. So the zero of these shifts is unsure by about that much, and those from the blank were mostly more negative than the measured ones. This layer's mean shift is negative from the blank and positive from the stack with no layer, so the calculation doesn't show which way it moves a threshold.", "threshold_shift_of_all_cells_V": {"mean": -0.148, "standard_error": 0.067, "cells": 127, "mean_from_the_stack_with_no_layer": 0.116}, "r2SCAN": {"vacuum_step_hafnia_less_silica_eV": -2.488, "slab_gap_eV": 2.811, "highest_filled_state_shares": {"O": 0.93, "Si": 0.04, "Hf": 0.0, "Ta": 0.0, "Mg": 0.02}, "lowest_empty_state_shares": {"O": 0.36, "Si": 0.0, "Hf": 0.19, "Ta": 0.44, "Mg": 0.0}, "threshold_shift_V": 0.9, "largest_force_left_eV_per_angstrom": 0.287, "dopants": {"Mg": {"effective_coordination_number": 3.56, "oxygen_bond_angstrom": 2.015, "share_of_its_oxygens_on_Si": 0.5, "share_of_its_oxygens_on_Hf": 0.5}, "Ta": {"effective_coordination_number": 4.76, "oxygen_bond_angstrom": 1.929, "share_of_its_oxygens_on_Si": 0.3, "share_of_its_oxygens_on_Hf": 0.67}}, "Si_O_Si_bridges": 41, "oxygens_on_one_Si": 14, "O_O_bonds": 0}, "structure_from_the_learned_potentials": {"cell_angstrom": [10.5, 10.5, 29.0], "elements": "O Si O O Si O O O O O O O Si Si O O Si Si O O Si O O O O O O Si Si O Si Si O Si Si Si O Si O O O Si Si O O O O O Si Si O O Si Si O O O O O O Si O O O O Si O O O O Si O O O O Hf O O Hf O O O O O O O Hf O O O O O O Hf O O O O Hf O O O Hf Hf O O Hf Hf O O O O O O O O Hf O Hf O Hf Hf O Hf O Hf O Hf O Hf Hf O Hf O O Hf O Hf Hf O O Hf O Hf Ta O O O O O O Ta O O Mg O Ta O O Ta Mg Ta O O O O Ta O O", "tags": "1110101000100111000001001001111110110001010111110001001000010100101100101222221122111122212121221122121111222111111212221222212121112121222112111111111111111111111111111", "positions_angstrom": [[2.17, 4.714, 10.07], [3.163, 1.676, 12.756], [8.916, 10.291, 12.196], [10.174, 3.996, 5.074], [7.508, 9.741, 12.811], [6.128, 1.006, 5.552], [5.366, 1.13, 9.881], [4.032, 7.667, 8.175], [0.287, 7.834, 7.39], [8.171, 8.088, 7.739], [6.946, 0.404, 13.847], [9.475, 1.37, 5.465], [5.433, 10.312, 6.446], [3.639, 4.624, 9.38], [9.953, 8.768, 9.704], [9.957, 4.333, 14.426], [9.619, 8.668, 8.139], [2.504, 10.096, 6.707], [2.319, 4.42, 5.452], [2.261, 8.677, 5.905], [0.765, 8.012, 5.845], [6.834, 6.824, 9.854], [1.303, 0.606, 6.334], [10.314, 9.224, 5.234], [5.917, 4.874, 11.628], [5.412, 8.695, 6.128], [7.575, 3.194, 5.376], [0.506, 5.372, 13.733], [5.133, 10.485, 10.963], [4.353, 5.995, 9.898], [5.628, 6.29, 10.87], [9.818, 2.741, 14.574], [10.201, 4.193, 9.707], [4.936, 7.294, 6.871], [5.284, 3.376, 11.424], [0.715, 5.04, 10.664], [6.409, 2.52, 7.678], [6.594, 1.3, 8.739], [6.242, 6.45, 7.318], [4.618, 3.472, 9.921], [8.523, 5.543, 8.298], [0.605, 8.112, 10.633], [10.264, 0.127, 6.118], [7.975, 1.332, 9.484], [0.605, 4.716, 12.241], [4.338, 0.554, 12.332], [5.28, 7.24, 12.143], [4.613, 9.535, 14.567], [9.132, 2.937, 5.782], [0.816, 5.0, 5.706], [6.099, 10.469, 7.929], [2.087, 8.013, 10.023], [6.217, 2.586, 6.053], [9.75, 4.507, 8.171], [1.564, 9.475, 14.602], [9.269, 3.171, 7.386], [0.504, 5.069, 7.304], [4.152, 6.164, 5.994], [0.719, 6.55, 5.142], [4.27, 9.306, 10.291], [3.755, 4.588, 6.225], [6.482, 2.429, 11.853], [2.544, 9.824, 8.3], [3.454, 4.271, 7.789], [0.176, 6.566, 10.692], [7.463, 6.754, 8.311], [1.699, 1.076, 12.472], [9.834, 1.82, 13.264], [3.888, 0.28, 6.305], [4.923, 3.544, 5.726], [3.278, 8.686, 9.19], [9.679, 10.195, 7.581], [6.09, 7.98, 16.095], [2.782, 2.392, 21.906], [0.056, 2.384, 22.101], [4.186, 7.633, 22.396], [2.814, 0.635, 23.857], [8.066, 0.636, 23.858], [10.439, 8.227, 15.537], [3.876, 7.12, 15.193], [0.05, 5.88, 22.105], [8.06, 4.134, 23.872], [1.472, 7.879, 19.57], [6.835, 4.323, 19.709], [1.952, 5.227, 14.39], [3.974, 7.498, 20.303], [9.433, 4.13, 22.397], [2.81, 4.132, 23.867], [0.376, 0.629, 23.916], [1.674, 7.569, 16.482], [2.774, 5.878, 21.909], [3.444, 3.742, 16.071], [8.024, 5.878, 21.911], [8.176, 5.926, 19.797], [8.033, 2.394, 21.911], [0.057, 9.378, 22.098], [6.226, 2.026, 19.004], [7.372, 8.357, 13.572], [1.524, 2.383, 23.489], [8.063, 7.631, 23.862], [3.926, 9.263, 17.987], [5.622, 7.638, 23.926], [5.691, 7.383, 14.09], [2.976, 9.186, 19.764], [1.486, 0.221, 19.839], [3.96, 4.185, 20.283], [4.186, 4.134, 22.396], [6.775, 2.386, 23.493], [5.303, 9.383, 22.105], [9.424, 5.595, 18.274], [9.208, 0.67, 20.192], [3.722, 5.547, 18.103], [6.797, 6.886, 18.734], [1.436, 4.195, 19.748], [3.325, 1.629, 14.401], [0.372, 7.632, 23.921], [5.173, 3.951, 18.636], [5.626, 0.634, 23.919], [9.438, 7.629, 22.394], [5.619, 4.134, 23.925], [10.289, 9.429, 19.605], [4.192, 0.636, 22.393], [2.811, 7.631, 23.864], [6.77, 5.884, 23.497], [5.307, 2.387, 22.104], [8.036, 2.419, 19.792], [5.3, 5.886, 22.11], [3.071, 8.992, 15.834], [2.781, 9.382, 21.908], [2.718, 5.945, 19.794], [2.722, 5.701, 16.127], [9.303, 4.059, 20.281], [1.523, 9.379, 23.489], [6.783, 9.872, 18.261], [8.033, 9.382, 21.909], [2.438, 2.08, 19.778], [0.369, 4.13, 23.923], [9.443, 0.631, 22.391], [6.773, 9.383, 23.491], [4.003, 0.605, 20.129], [8.824, 7.845, 16.664], [1.519, 5.878, 23.493], [9.189, 2.66, 18.108], [5.112, 0.506, 18.193], [2.4, 2.258, 16.367], [1.09, 4.731, 17.043], [8.361, 2.741, 15.334], [5.583, 0.995, 16.324], [1.235, 2.235, 18.034], [6.526, 9.885, 11.518], [5.637, 2.843, 14.417], [7.192, 8.201, 17.468], [6.624, 5.607, 14.46], [3.755, 2.352, 18.215], [8.1, 1.543, 11.344], [3.819, 3.052, 12.23], [0.214, 10.431, 13.176], [10.437, 6.854, 14.109], [9.678, 9.892, 14.673], [0.018, 4.104, 18.42], [10.154, 1.155, 17.228], [5.275, 0.844, 14.525], [0.64, 8.979, 12.014], [0.516, 2.113, 15.582], [2.897, 0.494, 16.584], [10.255, 9.803, 17.722], [6.83, 3.925, 15.218], [9.242, 7.718, 20.212], [6.223, 4.188, 16.917]]}, "structure_after_r2SCAN": {"cell_angstrom": [10.5, 10.5, 29.0], "elements": "O Si O O Si O O O O O O O Si Si O O Si Si O O Si O O O O O O Si Si O Si Si O Si Si Si O Si O O O Si Si O O O O O Si Si O O Si Si O O O O O O Si O O O O Si O O O O Si O O O O Hf O O Hf O O O O O O O Hf O O O O O O Hf O O O O Hf O O O Hf Hf O O Hf Hf O O O O O O O O Hf O Hf O Hf Hf O Hf O Hf O Hf O Hf Hf O Hf O O Hf O Hf Hf O O Hf O Hf Ta O O O O O O Ta O O Mg O Ta O O Ta Mg Ta O O O O Ta O O", "tags": "1110101000100111000001001001111110110001010111110001001000010100101100101222221122111122212121221122121111222111111212221222212121112121222112111111111111111111111111111", "positions_angstrom": [[2.236, 4.527, 10.096], [3.419, 1.376, 12.659], [9.138, 10.106, 12.113], [10.174, 3.996, 5.074], [7.711, 9.451, 12.552], [6.128, 1.006, 5.552], [5.439, 1.094, 9.946], [4.032, 7.667, 8.175], [0.287, 7.834, 7.39], [8.171, 8.088, 7.739], [7.118, 0.067, 13.604], [9.475, 1.37, 5.465], [5.433, 10.312, 6.446], [3.687, 4.541, 9.371], [9.982, 8.666, 9.715], [10.194, 4.01, 14.444], [9.619, 8.668, 8.139], [2.504, 10.096, 6.707], [2.319, 4.42, 5.452], [2.261, 8.677, 5.905], [0.765, 8.012, 5.845], [6.843, 6.784, 9.845], [1.303, 0.606, 6.334], [10.314, 9.224, 5.234], [5.877, 4.846, 11.649], [5.412, 8.695, 6.128], [7.575, 3.194, 5.376], [0.683, 5.07, 13.684], [5.32, 10.299, 10.873], [4.346, 5.941, 9.867], [5.625, 6.236, 10.815], [10.151, 2.407, 14.433], [10.218, 4.092, 9.673], [4.936, 7.294, 6.871], [5.445, 3.279, 11.36], [0.766, 4.879, 10.626], [6.409, 2.52, 7.678], [6.594, 1.3, 8.739], [6.242, 6.45, 7.318], [4.748, 3.439, 9.873], [8.523, 5.543, 8.298], [0.643, 7.961, 10.596], [10.264, 0.127, 6.118], [8.004, 1.28, 9.432], [0.625, 4.482, 12.178], [4.626, 0.286, 12.31], [5.321, 7.225, 12.06], [4.974, 9.064, 14.425], [9.132, 2.937, 5.782], [0.816, 5.0, 5.706], [6.099, 10.469, 7.929], [2.12, 7.962, 9.996], [6.217, 2.586, 6.053], [9.75, 4.507, 8.171], [1.886, 9.089, 14.619], [9.269, 3.171, 7.386], [0.504, 5.069, 7.304], [4.152, 6.164, 5.994], [0.719, 6.55, 5.142], [4.334, 9.235, 10.225], [3.755, 4.588, 6.225], [6.766, 2.486, 11.761], [2.544, 9.824, 8.3], [3.454, 4.271, 7.789], [0.266, 6.413, 10.661], [7.463, 6.754, 8.311], [1.96, 0.749, 12.382], [10.101, 1.622, 13.027], [3.888, 0.28, 6.305], [4.923, 3.544, 5.726], [3.276, 8.674, 9.161], [9.679, 10.195, 7.581], [6.443, 7.444, 15.896], [3.258, 1.67, 21.625], [0.532, 1.662, 21.82], [4.662, 6.911, 22.115], [3.29, -0.087, 23.576], [8.542, -0.086, 23.576], [10.833, 7.908, 15.535], [4.246, 6.607, 14.979], [0.526, 5.158, 21.824], [8.536, 3.413, 23.591], [1.934, 7.158, 19.311], [7.375, 3.611, 19.445], [2.165, 4.831, 14.243], [4.434, 6.805, 20.029], [9.909, 3.409, 22.115], [3.286, 3.41, 23.586], [0.851, -0.093, 23.635], [2.038, 7.005, 16.303], [3.249, 5.156, 21.628], [3.93, 3.296, 15.8], [8.499, 5.156, 21.63], [8.713, 5.223, 19.476], [8.509, 1.672, 21.63], [0.532, 8.657, 21.816], [6.58, 1.422, 18.734], [7.658, 8.034, 13.275], [2.0, 1.661, 23.207], [8.539, 6.909, 23.58], [4.241, 8.619, 17.674], [6.097, 6.916, 23.645], [6.065, 6.941, 13.885], [3.425, 8.476, 19.497], [1.909, -0.525, 19.649], [4.482, 3.616, 20.036], [4.662, 3.413, 22.115], [7.251, 1.664, 23.212], [5.778, 8.661, 21.823], [9.98, 4.832, 17.965], [9.647, -0.072, 19.917], [4.108, 4.97, 17.851], [7.247, 6.149, 18.523], [1.907, 3.409, 19.507], [3.56, 1.263, 14.295], [0.847, 6.91, 23.64], [5.657, 3.361, 18.399], [6.102, -0.087, 23.638], [9.914, 6.907, 22.112], [6.095, 3.413, 23.644], [10.746, 8.761, 19.321], [4.668, -0.086, 22.111], [3.287, 6.909, 23.582], [7.246, 5.162, 23.215], [5.783, 1.665, 21.822], [8.431, 1.707, 19.495], [5.775, 5.164, 21.829], [3.474, 8.468, 15.662], [3.256, 8.66, 21.627], [3.14, 5.266, 19.539], [3.115, 5.218, 15.902], [9.803, 3.301, 19.99], [1.998, 8.657, 23.207], [6.991, 9.217, 18.172], [8.508, 8.66, 21.628], [2.816, 1.363, 19.513], [0.844, 3.408, 23.641], [9.919, -0.091, 22.11], [7.249, 8.661, 23.209], [4.408, -0.068, 19.821], [9.157, 7.463, 16.649], [1.995, 5.157, 23.211], [9.596, 1.887, 17.829], [5.404, -0.044, 17.849], [2.832, 1.888, 16.162], [1.674, 3.789, 16.811], [8.703, 2.239, 15.162], [6.277, 0.498, 16.156], [1.609, 1.42, 17.797], [6.752, 9.647, 11.251], [5.919, 2.387, 14.306], [7.462, 7.599, 17.347], [6.99, 5.166, 14.221], [4.118, 1.885, 17.999], [8.348, 1.505, 11.271], [4.029, 2.775, 12.163], [0.409, 10.225, 13.122], [10.663, 6.544, 14.099], [10.041, 9.748, 14.764], [0.473, 3.264, 18.184], [10.482, 0.431, 16.663], [5.524, 0.419, 14.473], [0.734, 8.712, 12.049], [0.912, 1.68, 15.274], [3.665, 0.114, 16.381], [10.864, 9.171, 17.428], [7.203, 3.473, 14.965], [9.737, 6.994, 19.935], [6.663, 3.75, 16.685]]}, "run_times": ["melt and quench of 2 cells with the learned potential PET-MAD, 64 runs (169 atoms): 2,224 to 4,476 s each on 4 vCPUs (AMD EPYC, Intel Xeon).", "r²SCAN relaxation, 128 runs (169 atoms): 119 to 1,225 s each on 16 vCPUs (AMD EPYC, Intel Xeon).", "HSE06 single point, 4 runs (169 atoms): 440 to 830 s each on 16 vCPUs (AMD EPYC, Intel Xeon)."]}